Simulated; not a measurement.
{"formula": "CuZnAuF6", "space_group": "C2/c", "property": "Bader charges", "method": {"name": "r²SCAN, with Bader's analysis of the density", "program": "our DFT code", "known_error": "In our tests on over 100 crystals, our DFT code's and VASP's mean charges of an element differed by 0.01 e in the median, and by about 0.3 e at most, in perchlorates, where our DFT code's match a calculation with all the electrons."}, "notes": ["A Bader charge is not an oxidation state: in a salt it's usually smaller, and in an alloy it also counts how the atoms share the space.", "Our own script averages the atoms' charges, and gives any maximum of the density on a bond between two like atoms of a non-metal or metalloid to those atoms.", "The values leave out spin–orbit coupling.", "The remaining notes are on the crystal's structure and ground state.", "r²SCAN can choose the wrong magnetic order, or give one to a crystal that really has none."], "caution": "The crystal's structure or ground state is in some doubt; see the notes after the results.", "structure": {"cell": {"a": 5.656, "b": 8.712, "c": 9.724, "beta": 95.74}, "sites": [["Cu", "4e", 0, 0.3284, 0.25], ["Zn", "4e", 0, 0.6639, 0.25], ["Au", "4a", 0, 0, 0], ["F", "8f", 0.1078, 0.4883, 0.1415], ["F", "8f", 0.1301, 0.1796, 0.6275], ["F", "8f", 0.1527, 0.1737, 0.1471]], "relaxed_in": "r²SCAN", "starting_structure": "a calculated one from the Alexandria database"}, "values": {"mean_charges_e": {"Cu": 1.4, "Zn": 1.53, "Au": 1.24, "F": -0.7}, "mean_basin_volumes_Å3": {"Cu": 9.1, "Zn": 8.7, "Au": 19.6, "F": 13.6}}, "ground_state": {"method": "r²SCAN", "program": "our DFT code", "energy_above_hull_meV_per_atom": 81, "magnetic_order": "antiferromagnetic"}, "notes_on_the_results": {"notes": ["The remaining notes are on the crystal's structure and ground state.", "The crystal's relaxation began in space group P-31c with 18 atoms in the primitive cell, and didn't keep that symmetry.", "Against the structure on which the magnetic orders were first compared, the lowest one's relaxation strains the crystal by up to 9.7% and shifts atoms by up to 0.33 Å.", "Without a U, the gap in r²SCAN of a compound with moments on an open d shell can be several times too narrow."]}, "run_times": {"this_property": ["Our DFT code, r²SCAN single point with Bader charges (36 atoms, 250 k-points, spin-polarised): 3.4 min on 16 vCPUs (AMD EPYC)."]}}